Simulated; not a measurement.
{"reaction": "[Ca(H₂O)₈]²⁺ + NH₃ ⇌ [Ca(NH₃)(H₂O)₇]²⁺ + H₂O", "what": "Binding of NH₃, to give Ca(II) with 1 × ammonia, at a net charge of +2", "ligand": {"name": "ammonia", "as_a_neutral_molecule": "NH₃", "SMILES_without_its_movable_protons,_and_with_its_donors_numbered": "[NH3:1]"}, "about": "An equilibrium in water at 25 °C and infinite dilution, of the sort that decides what wet etches, cleans and polishes dissolve and keep in solution. A complex here has one central atom, and is given in its lowest form found, with whatever number of bound waters that has. Ions and ligands are crossed to fill series, so many of these species would really precipitate, polymerise or react further, or form too slowly to be seen, and none of that is considered.", "series": ["Binding of NH₃, to give M(II) with 1 × ammonia, at a net charge of +2", "Binding of L, with a charge of 0, to give Ca(II) with 1 × L, at a net charge of +2", "Binding of NH₃, to give Ca(II) with n × ammonia, at a net charge of +2"], "method": {"solvent": "There are two models of the water, both inside a continuum. The fuller one gives each solute 12 explicit outer waters, beyond any that are bound to its centre. The other has no outer waters. The continuum has no hydrogen bonds, and hydrates small or highly charged ions too weakly, so without outer waters a reaction that neutralises charge is often too favourable by many powers of ten.", "structures": "The learned potential OrbMol-v2, with a cheap continuum and corrections from DFT, searched the number of bound waters, the donors, the protons' places, the shape and the conformation. The lowest forms were then relaxed in B3LYP-D4 by PySCF, in C-PCM water with SMD's radii, with def2-SVP on H to F, def2-TZVP on heavier atoms (less the main groups' f functions), and diffuse functions on N, chalcogens and halogens. They were ranked by their free energy in ωB97M-V, the main method, less 8 kJ/mol for each bound water, which is our estimate of its gain from outer waters. The lowest was given outer waters, as were any close second and any likely form with one or two more bound waters, which may last only among outer ones. The lowest of those was then taken, by that method and the potential's vibrations, or by DFT's own where those were in doubt. It's used in every method. The model with no outer waters uses the form from which that cluster was begun, which needn't be its own lowest. Except under its clusters, a species is described below as it is with no outer waters.", "outer_waters": "The learned potential searched about 250 arrangements of the outer waters on that form, and B3LYP-D4 relaxed the whole of the likeliest cluster in which the solute keeps its protons and ligands. Its vibrations are from one-sided differences of DFT's forces, less the potential's estimate of their anharmonic error. A solute X has the chemical potential of X(H₂O)₁₂, less that of (H₂O)₁₂ at a twelfth of the liquid's concentration. One minimum so stands for the liquid's many arrangements. Bound waters may come off as it relaxes, which leaves more than 12 outer ones, and those further ones are subtracted at water's own chemical potential. The solute's conformation isn't searched again among the waters, so it may keep an inner hydrogen bond that they would really open. A free ligand, or an ion with only water's ligands, usually has the mean of two or three independent searches. Any CCSD(T) value with outer waters is ωB97M-V's, plus what CCSD(T) changes in the reaction without them, in which each proton is for this counted as H₃O⁺ less H₂O. There is none if a species has another form among the waters.", "free_energies": "All methods share the terms for nuclear motion: a rigid rotor with B3LYP-D4's unscaled harmonic vibrations, from differences of its forces, with Grimme's free-rotor entropy for modes under about 100 cm⁻¹. Small imaginary wavenumbers, which waters' nearly free turns often give, count as real. The terms include the spin's multiplicity and the symmetry number, which for a complex and its clusters is that of its donors on the nearest ideal polyhedron, halved if it's chiral and its ligand isn't. A linear complex has the whole molecule's, if that is larger. Other forms, conformers and orbital degeneracy aren't counted. Solutes are at 1 mol/L, and water is the pure liquid.", "energies": "Final energies are single points by PySCF, in the def2-TZVPD basis with density fitting, in SMD's continuum of water at 25 °C, with SMD18's radii for Br and I and at least 2 Å for each metal. Elements past Kr have def2's scalar-relativistic core potentials, and there is no other relativity, no spin–orbit coupling and no counterpoise correction. The second continuum is C-PCM, with 1.2 times the van der Waals radii (1.32 Å for H, and at least 2.4 Å for metals) and no surface tensions. The values in a vacuum are on the same structures. There most ions with two or more negative charges don't bind their last electrons, which only the basis holds in.", "water": "With outer waters, a water molecule's chemical potential is the step from (H₂O)₁₂ to (H₂O)₁₃, by the means of about 16 searches of each. Without them, it's that of one molecule in the continuum, at 55.34 mol/L.", "properties": "Charges, spins and Wiberg's bond orders are of ωB97M-V's orbitals in SMD, in intrinsic atomic orbitals that are built on the free atoms' Hartree–Fock orbitals. The frontier levels are that calculation's too, where the lowest empty one is often a diffuse state, and the dipole is about the centre of mass.", "tests": "Of 464 species that were searched again with twice the starts, 13 came out over 14 kJ/mol lower with outer waters, which is 2.5 powers of ten in a constant, and 13 as much higher. The largest fall was 25 kJ/mol. Of 925 searches of outer waters on ions that had several, 1 ended over 25 kJ/mol above their middle one, or the lower of two. Such a stray is left out, but wouldn't be noticed in a complex with a ligand, which nearly always has only one. In 189 reactions with no outer waters, ωB97M-V/def2-QZVPPD was 2.9 kJ/mol from the main method on average (4.2% of their free energies' mean size). In 189 reactions with no outer waters, ωB97M-V by Psi4 was 0.9 kJ/mol from the main method on average (1.3% of their free energies' mean size).", "runs": "The runs below include those on rival forms, whose warnings needn't apply to the forms that are used."}, "results": [{"model": "with 12 outer waters", "equation": "[Ca(H₂O)₈]²⁺ + NH₃ ⇌ [Ca(NH₃)(H₂O)₇]²⁺ + H₂O", "known_error": "Against 553 binding constants that were measured, or follow from measured constants, ωB97M-V's values with 12 outer waters were 2.5 powers of ten off on average (50% of their mean size), with a mean error of +1.8. The other methods' average misses were: PBE0-D3(BJ) 3.3, r²SCAN-D4 2.9, CCSD(T) 2.5 (on 131). Between like-charged cases that differ only in the ion or the ligand, the 2741 changes were off by 67% of their measured mean size, and 92% of the 1754 of a power of ten or more had the right sign. Within one oxidation state, the 2708 changes were off by 67% of their measured mean size, and 92% of the 1736 of a power of ten or more had the right sign. The check of ωB97M-V, whose marks were 2 powers of ten, 50% and 85%, was missed. For the 270 with a ligand that we class, like this one, as binding by one donor, the mean error was +0.3, with a standard deviation of 1.9. For the 78 with this case's charges, the mean error was +2.4, with a standard deviation of 1.8. For the 14 with this ion, the mean error was +2.7, with a standard deviation of 3.2. For the 23 with this ligand, the mean error was +1.3, with a standard deviation of 1.1.", "scatter": "Independent searches of one solute's outer waters scatter by about 6 kJ/mol, which here is a standard deviation of about 1.4 in the value.", "log₁₀ K of binding": {"ωB97M-V": 2.3, "PBE0-D3(BJ)": 1.7, "r²SCAN-D4": 1.4}, "agreement": "The 3 methods agree in sign, and span 0.9, or 39% of ωB97M-V's value. They share the structures and the model of the water, whose errors aren't in that spread."}, {"model": "with no outer waters", "equation": "[Ca(H₂O)₉]²⁺ + NH₃ ⇌ [Ca(NH₃)(H₂O)₇]²⁺ + 2 H₂O", "known_error": "Against 553 binding constants that were measured, or follow from measured constants, ωB97M-V's values with no outer waters were 9.3 powers of ten off on average (185% of their mean size), with a mean error of +9.3. The other methods' average misses were: PBE0-D3(BJ) 10.0, r²SCAN-D4 10.1, LC-ωPBE-D3(BJ) 10.4, CCSD(T) 9.1 (on 188). Between like-charged cases that differ only in the ion or the ligand, the 2741 changes were off by 121% of their measured mean size, and 93% of the 1754 of a power of ten or more had the right sign. Within one oxidation state, the 2708 changes were off by 120% of their measured mean size, and 93% of the 1736 of a power of ten or more had the right sign. The check of ωB97M-V, whose marks were 2 powers of ten, 50% and 85%, was missed. For the 270 with a ligand that we class, like this one, as binding by one donor, the mean error was +6.9, with a standard deviation of 5.1. For the 78 with this case's charges, the mean error was +4.3, with a standard deviation of 3.5. For the 14 with this ion, the mean error was +9.7, with a standard deviation of 5.2. For the 23 with this ligand, the mean error was +3.0, with a standard deviation of 1.5.", "log₁₀ K of binding": {"ωB97M-V": 4.1, "PBE0-D3(BJ)": 4.9, "r²SCAN-D4": 3.8, "LC-ωPBE-D3(BJ)": 5.5}, "agreement": "The 4 methods agree in sign, and span 1.7, or 41% of ωB97M-V's value. They share the structures and the model of the water, whose errors aren't in that spread.", "in_another_continuum": {"ωB97M-V in C-PCM": 2.5}}], "free_energy's_parts_kJ_per_mol": {"ωB97M-V energy in a vacuum": 23.1, "ωB97M-V SMD solvation": -22.2, "B3LYP-D4 nuclear motion, with spin and symmetry": -24.2, "total with no outer waters": -23.3, "ωB97M-V change to the model with outer waters": 10.3, "total with 12 outer waters": -13.0}, "species": [{"species": "[Ca(H₂O)₉]²⁺", "spin": "singlet", "coordination_number": 9, "shape": "tricapped trigonal prismatic", "bonds_to_the_centre": [{"donor": "H₂O", "B3LYP-D4_lengths_Å": [2.472, 2.479, 2.487, 2.487, 2.497, 2.512, 2.567, 2.656, 2.677], "ωB97M-V_bond_orders": [0.06, 0.06, 0.05, 0.06, 0.05, 0.05, 0.04, 0.04, 0.04]}], "ωB97M-V_charges_e": {"Ca": 1.75, "H₂O, on average": 0.03}, "most_positive_proton": {"on": "O", "ωB97M-V_charge_e": 0.421, "B3LYP-D4_bond_length_Å": 0.97}, "ωB97M-V_levels_eV": {"highest filled": -11.918, "lowest empty": 0.294}, "ωB97M-V_dipole_D": 3.21, "ωB97M-V_SMD_solvation_energy_kJ_per_mol": -825.2, "B3LYP-D4_zero_point_energy_kJ_per_mol": 558.8, "symmetry_number": 6, "searched": {"relaxations by the learned potential": 264, "constitutions ranked by DFT": 12, "forms that DFT began to relax": 6}, "other_forms": [{"form": "[Ca(H₂O)₈]²⁺", "spin": "singlet", "shape": "square antiprismatic", "donors": {"H₂O": 8}, "free_energy_above_it_with_no_outer_waters_kJ_per_mol": {"ωB97M-V": -18.5, "PBE0-D3(BJ)": -20.8, "r²SCAN-D4": -16.7, "LC-ωPBE-D3(BJ)": -23.5}}, {"form": "[Ca(H₂O)₇]²⁺", "spin": "singlet", "shape": "pentagonal bipyramidal", "donors": {"H₂O": 7}, "free_energy_above_it_with_no_outer_waters_kJ_per_mol": {"ωB97M-V": -15.8, "PBE0-D3(BJ)": -21.1, "r²SCAN-D4": -13.0, "LC-ωPBE-D3(BJ)": -25.9}}], "forms_compared_with_outer_waters": {"about": "Each is from its own search, and as DFT left it. Their free energies are by ωB97M-V and the learned potential's vibrations, and are unsure by about 10 kJ/mol. ", "forms": [{"form": "[Ca(H₂O)₈]²⁺", "spin": "singlet", "shape": "dodecahedral", "donors": {"H₂O": 8}, "free_energy_kJ_per_mol": 0}, {"form": "[Ca(H₂O)₈]²⁺", "spin": "singlet", "shape": "square antiprismatic", "donors": {"H₂O": 8}}]}, "its_clusters_with_outer_waters": [{"its_form_in_this_cluster": {"form": "[Ca(H₂O)₈]²⁺", "spin": "singlet", "shape": "dodecahedral", "donors": {"H₂O": 8}}, "hydrogen_bonds_given_to_the_outer_waters": 13, "hydrogen_bonds_taken_from_them": 6, "ωB97M-V_charge_on_them_e": 0.41, "B3LYP-D4_bonds_to_the_centre_Å": {"H₂O": [2.457, 2.47, 2.472, 2.488, 2.489, 2.501, 2.555, 2.726]}, "ωB97M-V_chemical_potential_less_that_with_no_outer_waters_kJ_per_mol": 3.6}, {"its_form_in_this_cluster": {"form": "[Ca(H₂O)₈]²⁺", "spin": "singlet", "shape": "square antiprismatic", "donors": {"H₂O": 8}}, "hydrogen_bonds_given_to_the_outer_waters": 13, "hydrogen_bonds_taken_from_them": 5, "ωB97M-V_charge_on_them_e": 0.48, "B3LYP-D4_bonds_to_the_centre_Å": {"H₂O": [2.448, 2.454, 2.456, 2.528, 2.542, 2.543, 2.567, 2.571]}, "ωB97M-V_chemical_potential_less_that_with_no_outer_waters_kJ_per_mol": 7.1}]}, {"species": "NH₃", "spin": "singlet", "most_positive_proton": {"on": "N", "ωB97M-V_charge_e": 0.304, "B3LYP-D4_bond_length_Å": 1.023}, "ωB97M-V_most_negative_donor's_charge_e": -0.91, "ωB97M-V_levels_eV": {"highest filled": -10.225, "lowest empty": 1.528}, "ωB97M-V_dipole_D": 2.06, "ωB97M-V_SMD_solvation_energy_kJ_per_mol": -13.8, "B3LYP-D4_zero_point_energy_kJ_per_mol": 88.7, "symmetry_number": 3, "searched": {"relaxations by the learned potential": 88, "constitutions ranked by DFT": 1, "forms that DFT began to relax": 1}, "its_clusters_with_outer_waters": [{"hydrogen_bonds_given_to_the_outer_waters": 0, "hydrogen_bonds_taken_from_them": 1, "ωB97M-V_charge_on_them_e": -0.11, "ωB97M-V_chemical_potential_less_that_with_no_outer_waters_kJ_per_mol": 13.4}, {"hydrogen_bonds_given_to_the_outer_waters": 0, "hydrogen_bonds_taken_from_them": 1, "ωB97M-V_charge_on_them_e": -0.12, "ωB97M-V_chemical_potential_less_that_with_no_outer_waters_kJ_per_mol": 7.4}, {"hydrogen_bonds_given_to_the_outer_waters": 1, "hydrogen_bonds_taken_from_them": 1, "ωB97M-V_charge_on_them_e": -0.1, "ωB97M-V_chemical_potential_less_that_with_no_outer_waters_kJ_per_mol": 12.0}]}, {"species": "[Ca(NH₃)(H₂O)₇]²⁺", "spin": "singlet", "coordination_number": 8, "shape": "square antiprismatic", "bonds_to_the_centre": [{"donor": "NH₃", "B3LYP-D4_lengths_Å": [2.544], "ωB97M-V_bond_orders": [0.07]}, {"donor": "H₂O", "B3LYP-D4_lengths_Å": [2.46, 2.465, 2.476, 2.487, 2.495, 2.498, 2.509], "ωB97M-V_bond_orders": [0.06, 0.06, 0.06, 0.05, 0.05, 0.05, 0.05]}], "ωB97M-V_charges_e": {"Ca": 1.75, "NH₃": 0.04, "H₂O, on average": 0.03}, "most_positive_proton": {"on": "O", "ωB97M-V_charge_e": 0.424, "B3LYP-D4_bond_length_Å": 0.969}, "ωB97M-V_levels_eV": {"highest filled": -11.086, "lowest empty": 0.305}, "ωB97M-V_dipole_D": 2.28, "ωB97M-V_SMD_solvation_energy_kJ_per_mol": -799.6, "B3LYP-D4_zero_point_energy_kJ_per_mol": 529.3, "symmetry_number": 1, "searched": {"relaxations by the learned potential": 264, "constitutions ranked by DFT": 12, "forms that DFT began to relax": 6}, "other_forms": [{"form": "[Ca(NH₃)(H₂O)₆]²⁺", "spin": "singlet", "shape": "capped octahedral", "donors": {"NH₃": 1, "H₂O": 6}, "free_energy_above_it_with_no_outer_waters_kJ_per_mol": {"ωB97M-V": 3.6, "PBE0-D3(BJ)": -0.2, "r²SCAN-D4": 4.9, "LC-ωPBE-D3(BJ)": -1.6}}, {"form": "[Ca(NH₃)(H₂O)₅]²⁺", "spin": "singlet", "shape": "octahedral", "donors": {"NH₃": 1, "H₂O": 5}, "free_energy_above_it_with_no_outer_waters_kJ_per_mol": {"ωB97M-V": 8.7, "PBE0-D3(BJ)": 1.1, "r²SCAN-D4": 13.0, "LC-ωPBE-D3(BJ)": -2.3}}], "B3LYP-D4_harmonic_wavenumbers_cm⁻¹": "21i 22 44 60 69 78 82 91 99 112 117 119 122 128 132 135 137 141 155 163 170 180 185 190 192 200 219 224 230 245 246 251 254 269 275 286 358 366 379 392 399 402 404 408 430 1142 1575 1576 1577 1580 1581 1582 1582 1594 1595 3451 3563 3567 3770 3770 3771 3771 3771 3772 3773 3847 3848 3849 3849 3850 3850 3850", "B3LYP-D4_atoms_Å": "Ca 0.000 0.000 0.000; N 0.009 -2.535 -0.211; H 0.471 -3.003 0.572; H -0.932 -2.934 -0.261; H 0.490 -2.853 -1.056; O 1.894 -0.422 -1.569; O 1.985 -0.396 1.399; O 0.037 1.846 1.700; O 0.517 2.101 -1.204; O -0.991 -0.893 2.099; O -1.045 -0.373 -2.239; O -2.318 0.836 -0.001; H 1.991 -0.215 2.351; H 2.497 -1.167 -1.424; H -2.658 1.367 -0.738; H 0.897 2.134 2.042; H 0.164 2.937 -0.866; H -1.954 -0.704 -2.290; H -1.386 -0.268 2.726; H 2.873 -0.160 1.090; H -0.548 -0.907 -2.877; H 0.398 2.147 -2.165; H -0.450 2.666 1.528; H 2.467 0.317 -1.825; H -2.724 1.215 0.793; H -1.569 -1.671 2.120", "forms_compared_with_outer_waters": {"about": "Each is from its own search, and as DFT left it. Their free energies are by ωB97M-V and the learned potential's vibrations, and are unsure by about 10 kJ/mol. ", "forms": [{"form": "[Ca(NH₃)(H₂O)₇]²⁺", "spin": "singlet", "shape": "square antiprismatic", "donors": {"NH₃": 1, "H₂O": 7}, "free_energy_kJ_per_mol": 0}, {"form": "[Ca(NH₃)(H₂O)₆]²⁺", "spin": "singlet", "shape": "capped trigonal prismatic", "donors": {"NH₃": 1, "H₂O": 6}}]}, "its_clusters_with_outer_waters": [{"hydrogen_bonds_given_to_the_outer_waters": 13, "hydrogen_bonds_taken_from_them": 4, "ωB97M-V_charge_on_them_e": 0.47, "B3LYP-D4_bonds_to_the_centre_Å": {"NH₃": [2.56], "H₂O": [2.471, 2.478, 2.48, 2.525, 2.542, 2.557, 2.591]}, "ωB97M-V_chemical_potential_less_that_with_no_outer_waters_kJ_per_mol": 8.5}], "the_first_cluster's_B3LYP-D4_atoms_Å": "Ca 0.000 0.000 0.000; N -0.352 -2.531 -0.151; H -0.049 -3.042 0.681; H -1.343 -2.749 -0.273; H 0.133 -2.962 -0.940; O 2.014 -0.817 -1.285; O 1.596 -0.966 1.799; O 0.815 1.839 1.554; O 0.907 1.970 -1.356; O -1.565 -0.545 1.833; O -1.236 -0.446 -2.101; O -1.953 1.524 -0.109; H 1.150 -0.954 2.673; H 2.387 -1.622 -0.855; H -2.091 1.936 -0.984; H 1.783 1.736 1.695; H 0.567 2.807 -0.973; H -1.672 0.356 -2.455; H -2.206 0.161 2.004; H 2.351 -0.344 1.887; H -0.616 -0.726 -2.808; H 0.713 2.002 -2.325; H 0.690 2.725 1.139; H 2.732 -0.147 -1.267; H -2.071 2.233 0.561; H -1.125 -0.706 2.698; O 3.459 1.092 1.682; H 3.681 1.284 0.738; H 4.189 1.432 2.220; O 0.074 4.115 0.220; H -0.752 4.132 0.746; H 0.524 4.981 0.358; O 2.801 -2.932 0.308; H 2.400 -2.363 1.007; H 3.744 -2.978 0.528; O 0.336 1.838 -4.019; H 0.854 2.358 -4.677; H 0.586 0.894 -4.133; O 1.355 6.535 0.569; H 1.705 6.882 -0.267; H 2.132 6.468 1.147; O -2.094 3.454 1.887; H -1.704 3.044 2.692; H -2.928 3.859 2.167; O -0.569 2.066 3.839; H -0.129 2.685 4.441; H 0.026 2.001 3.043; O 3.531 1.480 -1.003; H 2.623 1.843 -1.180; H 4.138 1.931 -1.607; O 0.932 -0.868 -3.783; H 1.211 -1.591 -4.364; H 1.454 -0.956 -2.947; O 1.721 3.350 -5.870; H 1.746 4.286 -5.616; H 2.654 3.098 -5.958; O -2.127 2.117 -2.876; H -2.866 2.235 -3.490; H -1.305 2.147 -3.422; O 0.004 -0.639 4.091; H -0.179 0.317 4.248; H -0.147 -1.094 4.933"}], "run_times": ["a search by a learned potential (OrbMol-v2, with a cheap continuum), with single points by B3LYP-D4 in C-PCM water in PySCF, 4 runs (3 to 29 atoms): 18 to 338 s each on 8 vCPUs (AMD EPYC, Intel Xeon).", "relaxation of the likeliest forms by B3LYP-D4 in C-PCM water, in PySCF, 3 runs (22 to 29 atoms): 233 to 1,302 s each on 8 vCPUs (AMD EPYC).", "a search by a learned potential (OrbMol-v2, with a cheap continuum), with single points and forces by B3LYP-D4 in C-PCM water in PySCF, 2 runs (28 to 29 atoms): 265 to 389 s each on 8 vCPUs (AMD EPYC).", "relaxation of the likeliest forms by B3LYP-D4 in C-PCM water, in PySCF, 2 runs (3 to 4 atoms): 17 to 23 s each on 4 vCPUs (AMD EPYC).", "vibrations by B3LYP-D4 in C-PCM water, in PySCF, 2 runs (3 to 4 atoms): 5 to 7 s each on 4 vCPUs (AMD EPYC).", "def2-TZVPD single points in PySCF, in four functionals in SMD water, and in ωB97M-V also in C-PCM and a vacuum, 11 runs (3 to 28 atoms): 11 to 1,006 s each on 4 vCPUs (AMD EPYC, Intel Xeon).", "vibrations by B3LYP-D4 in C-PCM water, in PySCF, 7 runs (20 to 28 atoms): 244 to 791 s each on 16 vCPUs (AMD EPYC, Intel Xeon).", "a search of outer waters by a learned potential (OrbMol-v2, with a cheap continuum), 9 runs (40 to 64 atoms): 514 to 1,670 s each on 32 vCPUs (AMD EPYC, Intel Xeon).", "relaxation with outer waters by B3LYP-D4 in C-PCM water, in PySCF, 9 runs (40 to 64 atoms): 252 to 1,506 s each on 16 vCPUs (AMD EPYC, Intel Xeon).", "def2-TZVPD single points in PySCF, in three functionals in SMD water, 5 runs (61 to 64 atoms): 722 to 1,053 s each on 32 vCPUs (AMD EPYC).", "vibrations with outer waters by B3LYP-D4 in C-PCM water, in PySCF, 12 runs (40 to 64 atoms): 763 to 3,327 s each on 32 vCPUs (AMD EPYC, Intel Xeon).", "def2-TZVPD single points in PySCF, in three functionals in SMD water, 3 runs (40 atoms): 663 to 699 s each on 8 vCPUs (AMD EPYC).", "def2-TZVPD single points in PySCF, in three functionals in SMD water (59 atoms): 1,359 s on 16 vCPUs (Intel Xeon)."]}